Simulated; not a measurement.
{"formula": "K2AgAsO4", "space_group": "I-4", "property": "spin–orbit splittings at the band edges", "method": {"name": "r²SCAN with spin–orbit coupling", "program": "dft", "known_error": "In our tests on 11 semiconductors with no atom heavier than tellurium, r²SCAN's split-off energies were typically 5% under the measured ones (in Carrier and Wei, arXiv:cond-mat/0403409), while its gaps are usually too narrow, and its spin splittings have had only one test against measurement (Sakano et al., arXiv:1205.3005)."}, "notes": ["The bands, and so the gap, were made self-consistent with spin–orbit coupling, with no atom moved.", "Coordinates of k are in the reciprocal axes of the conventional cell.", "The remaining notes are on the crystal's structure and ground state.", "r²SCAN puts Cu's and Ag's filled d levels too high, so such a compound's gap is typically 0.8 to 1.5 eV too narrow, and can close."], "structure": {"cell": {"a": 6.193, "c": 7.022}, "sites": [["K", "2a", 0, 0, 0], ["K", "2c", 0, 0.5, 0.25], ["Ag", "2b", 0, 0, 0.5], ["As", "2d", 0, 0.5, 0.75], ["O", "8g", 0.1414, 0.3232, 0.6129]], "relaxed_in": "r²SCAN", "starting_structure": "a calculated one from the Alexandria database"}, "values": {"r²SCAN_gap_without_the_coupling_eV": 2.09, "r²SCAN_gap_with_the_coupling_eV": 2.06, "valence_top_at": "near k = (0.08, 0.08, 1)", "conduction_bottom_at": "Γ", "valence_spin_splitting_meV": 13, "valence_spin_splitting_coefficient_α_eV_Å": 0.06, "conduction_spin_splitting_meV": 0, "conduction_spin_splitting_coefficient_α_eV_Å": "under 0.05"}, "ground_state": {"method": "r²SCAN", "program": "dft", "energy_above_hull_meV_per_atom": 23, "magnetic_order": "none"}, "notes_on_the_results": {"notes": ["Without the coupling, neither edge is a threefold level that lies clear of the other bands, so no split-off energy is given.", "Spins at the valence edge: the band's two branches lie 13 meV apart. The edge lies 0.120 Å⁻¹ from the zone-boundary point k = (0, 0, 1), where time reversal makes them meet, and 2.0 meV higher than the band there. Near that point they part by 2αk, with a linear coefficient α of 0.06 eV Å across [0 0 1] and next to nothing along it. The spins turn the opposite way to k as k goes round the point, in Dresselhaus's pattern. Their component along any one axis makes up at most 50% of their squared length, with each direction of k weighted by its splitting squared. Rashba's pattern makes up 0% of the spins' squared length, with the same weights.", "Spins at the conduction edge: the band's two branches lie within 1 meV of each other. Near Γ they have no splitting that is linear in k, or one with a coefficient under 0.05 eV Å. The fit gives about 0.006, which is too small to be resolved here."]}, "run_times": {"this_property": ["r²SCAN+SOC single point with band energies (8 atoms, 4×4×4 k-mesh, with a search for the band edges over many further k-points): 21 s on 16 vCPUs (Intel Xeon)."]}}